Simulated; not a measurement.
{"formula": "NaMnBr5", "space_group": "P-1", "property": "refractive index and optical absorption", "method": {"name": "r²SCAN+U+rVV10 by independent particles, moved to HSE06's gap, without excitons, local fields, phonons or spin–orbit coupling", "program": "dft", "known_error": "We have no test on magnets, and in our tests on 54 other crystals with direct gaps over 1.2 eV, it missed the refractive index measured below the gap by 3% on average."}, "notes": ["HSE06 can hold up moments and open a false gap in a compound that is really a metal, as many with one d electron or a mixed valence are.", "The onsets share the error of HSE06's gap. In our tests on 44 magnetic insulators of 3d metals, HSE06 missed the measured gap, mostly an edge of absorption, by 0.7 eV on average, and was usually too wide.", "Coordinates of k are in the reciprocal axes of the conventional cell.", "The remaining notes are on the crystal's structure and ground state.", "In our tests on five chlorides and bromides, the gap in r²SCAN with a U was up to 1.5 eV too narrow.", "r²SCAN+U+rVV10 can choose the wrong magnetic order, or give one to a crystal that really has none."], "caution": "Some of these results are doubtful; see the notes after them.", "structure": {"cell": {"a": 6.538, "b": 7.263, "c": 9.379, "alpha": 109.4, "beta": 92.1, "gamma": 111.17}, "sites": [["Na", "2i", 0.4019, 0.6469, 0.2177], ["Mn", "1a", 0, 0, 0], ["Mn", "1b", 0, 0, 0.5], ["Br", "2i", 0.0476, 0.6924, 0.8155], ["Br", "2i", 0.0839, 0.873, 0.2077], ["Br", "2i", 0.2746, 0.3591, 0.5608], ["Br", "2i", 0.2997, 0.889, 0.569], ["Br", "2i", 0.4029, 0.2239, 0.0343]], "relaxed_in": "r²SCAN+U+rVV10 (U = 1.7 eV on Mn)", "starting_structure": "a calculated one from the Alexandria database"}, "values": {"refractive_index_at_long_wavelengths": 3.46, "electronic_permittivity": 12.0, "refractive_index_at_589_nm": 1.52, "refractive_index_at_589_nm_by_polarisation": {"at 48° from c": 1.32, "at 33° from b": 1.54, "at 45° from c": 1.8}, "birefringence_at_long_wavelengths": 1.465, "birefringence_at_589_nm": 0.481, "abbe_number": null, "onset_of_direct_absorption_at_1_per_μm_eV": 0.72, "onset_above_band_gap_eV": 0.24, "onset_of_direct_absorption_at_10_per_μm_eV": 0.82, "direct_absorption_at_589_nm_per_μm": 31, "efficiency_of_an_ideal_solar_cell_0.5_μm_thick_by_direct_absorption_percent": 12.1}, "ground_state": {"method": "r²SCAN+U+rVV10", "program": "dft", "energy_above_hull_meV_per_atom": 133, "magnetic_order": "ferromagnetic"}, "notes_on_the_results": {"notes": ["Every transition is moved up by 0.46 eV, which makes the least direct gap 0.68 eV, as in HSE06. The band gap in HSE06 is 0.48 eV, and without phonons nothing is absorbed between the two.", "The transition across r²SCAN+U+rVV10's least direct gap, at the zone-boundary point k = (0, 0, 0.5), is weak: its Kane energy 2|p|²/m is 0.03 eV, as a mean over polarisations. No transition at that point up to 3.0 eV higher has a mean Kane energy of 1 eV.", "Some polarisation reaches 1 per μm at 0.70 eV, and at 0.79 eV all of them do, a spread of 0.08 eV. The first polarisation lies at 42° from c and the last at 48° from b, 85° apart.", "Up to 8 eV, the mean ε₂, smoothed by 0.1 eV, has peaks of 17 at 1.0 eV and 2.9 at 4.0 eV.", "Light of 589 nm lies above the direct gap, so the index there is the real part of a complex one, which we haven't tested and which can change fast with the wavelength. The mean index doesn't rise from 656 nm to 486, where it is 1.67 and 1.44, so it has no Abbe number.", "Sunlight (AM1.5G) offers 66.8 mA/cm² above the band gap of 0.48 eV, of which a film 500 nm thick on a mirror, with no reflection at its front, absorbs 59.7 by direct transitions. With only the radiative loss of a perfect absorber with that gap, a film's efficiency would be 12.1%. That is as uncertain as the absorption near the edge.", "The shift exceeds the gap that it corrects, so the strength of the absorption near the edge is uncertain. Where that absorption is strong, the index is uncertain too, even at long wavelengths. In a magnet one shift for all transitions is crude, and those within an ion's own shell, which colour many such crystals, are missing.", "The remaining notes are on the crystal's structure and ground state.", "The crystal's relaxation began in space group C2/c with 14 atoms in the primitive cell, and didn't keep that symmetry."]}, "run_times": {"this_property": ["HSE06 single point with band energies, 3 runs (14 atoms, 24 k-points, spin-polarised): from 37 s (bands at 8 k-points) to 49 s (bands at 7 k-points) on 16 vCPUs, summing to 2.2 min.", "PBEsol+U single point, 6 runs (14 atoms, 8 k-points, spin-polarised): 7 to 11 s each on 4 vCPUs (Intel Xeon), summing to 55 s.", "PBEsol+U search for the lowest filling of the orbitals (14 atoms, 8 k-points, spin-polarised, light settings): 18 s on 4 vCPUs (Intel Xeon).", "r²SCAN+U+rVV10 single point with independent-particle optics (14 atoms, 100 k-points, 50-point k-mesh for the optics, 141 bands, k·p interpolation between the k-points, spin-polarised): 74 s on 16 vCPUs (Intel Xeon).", "r²SCAN+U+rVV10 single point with independent-particle optics (14 atoms, 100 k-points, 1 k-point for the optics, 29 empty bands, spin-polarised): 92 s on 16 vCPUs (Intel Xeon).", "Together these used 84 vCPU-minutes."]}}